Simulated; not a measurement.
{"formula": "GaAs", "space_group": "F-43m", "property": "the electronic and static permittivities, Born charges and optical vibrations at Γ", "method": {"name": "the dielectric response, starting from the crystal as relaxed in r²SCAN+D4", "program": "our DFT code", "run_in": "r²SCAN+D4", "as_run": ["Our DFT code calculated the response to a field by perturbation theory in r²SCAN, and the vibrations at Γ from displacements in r²SCAN+D4, for the relaxed crystal."], "by_quantity": ["birefringence: r²SCAN, of the electrons alone, at long wavelengths; in size", "electronic permittivity: r²SCAN", "refractive index: r²SCAN, of the electrons alone, at long wavelengths"], "in_general": "Perturbation theory gives the electronic permittivity and, except in most magnets, the Born charges. Where it can't take the ground state's functional, another stands in. Harmonic vibrations give the ions' part. Against measurements, r²SCAN's electronic permittivity was typically 5% off (HSE06's 2%), at worst 31% high or 66% low, and the top frequency 3%. Across 120 crystals, r²SCAN's static permittivity was typically 4% off below 20, and 21% above. Our DFT code gives the electrons' response and force constants. A repeat uses VASP. Our own scripts take slopes where runs give only forces or Berry phases, impose symmetry and sum rules, find the modes, and apply Gonze and Lee's formulas.", "caveats": ["In our tests r²SCAN's ε∞ was 7% above measurement in GaAs, but 29% in Cu₂O, whose band edge has d states."]}, "notes": ["Our DFT code calculated the response to a field by perturbation theory in r²SCAN, and the vibrations at Γ from displacements in r²SCAN+D4, for the relaxed crystal."], "caution": "Some of these results are doubtful; see the notes after them.", "structure": {"cell": {"a": 5.643}, "sites": [["Ga", "4a", 0, 0, 0], ["As", "4c", 0.25, 0.25, 0.25]], "relaxed_in": "r²SCAN+D4", "starting_structure": "a measured one from the Crystallography Open Database"}, "values": {"electronic_permittivity": "11.43 (in r²SCAN)", "static_permittivity": 13.3, "refractive_index": "3.381 (in r²SCAN)", "birefringence": "0 (in r²SCAN)", "lowest_optical_vibration_at_Γ_in_cm⁻¹": 269, "highest_vibration_at_Γ_without_the_longitudinal_shift_in_cm⁻¹": 269, "highest_vibration_at_Γ_with_the_longitudinal_shift_in_cm⁻¹": 291}, "notes_on_the_results": {"notes": ["Electronic permittivity ε∞, with the ions held: 11.43. Well below the gap and above the vibrations, the mean gives a refractive index of 3.381. In r²SCAN, whose gaps are usually too narrow, the least direct gap is only 1.06 eV, so the index and the figures that follow from it may be too large. In our tests r²SCAN's ε∞ was 7% above measurement in GaAs, but 29% in Cu₂O, whose band edge has d states.", "Born charges in e, as means over directions: Ga +2.12, As −2.12.", "Static permittivity, with the ions free and the cell held: 13.3. The ions' part comes from the vibration at 269 cm⁻¹, whose kinetic energy is 52% Ga and 48% As.", "Optical vibrations at Γ, without the longitudinal shift, in cm⁻¹: 269* (×3). Those marked * are infrared-active. With the field that a long polar wave brings, the highest frequency in any direction is 291 cm⁻¹."], "on_the_method": {"caveats": ["In r²SCAN, whose gaps are usually too narrow, the least direct gap is only 1.06 eV, so the index and the figures that follow from it may be too large."]}}, "run_times": {"this_calculation": ["Our DFT code, r²SCAN+D4 finite-difference Γ-point phonons with their ground state (2 atoms, 8×8×8 k-mesh): 6 s on 4 vCPUs (Intel Xeon).", "Our DFT code, r²SCAN DFPT permittivity and Born charges with their ground state (2 atoms, 8×8×8 k-mesh, 10×10×10 non-uniform k-mesh for the field's response in a reduced basis): 26 s on 4 vCPUs (Intel Xeon).", "Together these used 2.1 vCPU-minutes."]}}